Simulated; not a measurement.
{"formula": "HgC12N6H8Cl2", "space_group": "P-1", "property": "Bader charges", "method": {"name": "r²SCAN+rVV10, with Bader's analysis of the density", "program": "our DFT code", "known_error": "In our tests on over 100 crystals, our DFT code's and VASP's mean charges of an element differed by 0.01 e in the median, and by about 0.3 e at most, in perchlorates, where our DFT code's match a calculation with all the electrons."}, "notes": ["Sites are numbered by element in the order of the structure's list, and are given only where an element's atoms differ by 0.05 e or more.", "A Bader charge is not an oxidation state: in a salt it's usually smaller, and in an alloy it also counts how the atoms share the space.", "Our own script averages the atoms' charges, and gives any maximum of the density on a bond between two like atoms of a non-metal or metalloid to those atoms.", "The values leave out spin–orbit coupling.", "The remaining notes are on the crystal's structure and ground state.", "The gap in r²SCAN+rVV10 is typically 20 to 30% too narrow, by our tests."], "values": {"mean_charges_e": {"Hg": 0.97, "C": 0.35, "N": -0.82, "H": 0.11, "Cl": -0.56}, "charges_of_unlike_sites_e": {"C1": 1.06, "C2": -0.02, "C3": -0.04, "C4": 0.57, "C5": 0.56, "C6": -0.01, "N1": -0.61, "N2": -0.58, "N3": -1.29}, "mean_basin_volumes_Å3": {"Hg": 21.8, "C": 9.4, "N": 13.5, "H": 6.4, "Cl": 32.3}}, "structure": {"cell": {"a": 7.257, "b": 7.483, "c": 7.353, "alpha": 114.6, "beta": 93.12, "gamma": 109.71}, "sites": [["Hg", "1a", 0, 0, 0], ["C", "2i", 0.1537, 0.5106, 0.4182], ["C", "2i", 0.3265, 0.2845, 0.662], ["C", "2i", 0.3267, 0.4756, 0.8087], ["C", "2i", 0.334, 0.5222, 0.3335], ["C", "2i", 0.5013, 0.6604, 0.8792], ["C", "2i", 0.5017, 0.7152, 0.4123], ["N", "2i", 0.0045, 0.3179, 0.3567], ["N", "2i", 0.1513, 0.6938, 0.5614], ["N", "2i", 0.3323, 0.3383, 0.1882], ["H", "2i", 0.1957, 0.4827, 0.8704], ["H", "2i", 0.1938, 0.1368, 0.6032], ["H", "2i", 0.4987, 0.8592, 0.5325], ["H", "2i", 0.507, 0.8125, 0.9953], ["Cl", "2i", 0.1409, 0.8312, 0.1526]], "relaxed_in": "r²SCAN+rVV10", "starting_structure": "a measured one from the Crystallography Open Database"}, "ground_state": {"method": "r²SCAN+rVV10", "program": "our DFT code", "energy_above_hull_meV_per_atom": 347, "magnetic_order": "none"}, "notes_on_the_results": {"notes": ["The remaining notes are on the crystal's structure and ground state.", "Its volume ends 7% smaller and its cell's c ends 6% shorter than in the measured structure from which it began. The calculation leaves out thermal and zero-point expansion."]}, "run_times": {"this_property": ["Our DFT code, r²SCAN+rVV10 single point with Bader charges (29 atoms, 5×5×5 k-mesh): 17 s on 16 vCPUs (AMD EPYC)."]}}